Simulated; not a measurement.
{"formula": "CoCuSb", "space_group": "P4/nmm", "property": "plasma frequency and Fermi velocity", "method": {"name": "r²SCAN", "program": "The DFT code and BoltzTraP2 26.3.1", "known_error": "In our tests on 28 metals, its plasma frequencies missed the measured ones by 13% in the median and were mostly too high, most of all in the magnets Fe and FeSn, at 1.7 and 2.6 times the measured."}, "notes": ["BoltzTraP2 interpolated the bands from 220 irreducible k-points. The sums over the Fermi surface are at 300 K, without spin–orbit coupling. The plasma frequency is Drude's, unscreened. All electrons are taken to have one mean free path λ, which isn't calculated. Correlations that make electrons heavier are left out.", "These are the figures of the magnetic order that is given, and can change much with that order.", "The remaining notes are on the crystal's structure and ground state.", "r²SCAN puts the magnetic metals Cr, Fe and Co too low in energy beside many of their compounds, so one that has been made can seem unstable, most of all where that element is among its competing phases.", "r²SCAN can give a metal moments that are too large, or that the real one lacks, and can choose the wrong order."], "structure": {"origin_choice": 2, "cell": {"a": 3.948, "c": 6.004}, "sites": [["Co", "2a", 0.75, 0.25, 0], ["Cu", "2c", 0.25, 0.25, 0.2726], ["Sb", "2c", 0.25, 0.25, 0.7136]], "relaxed_in": "r²SCAN", "starting_structure": "a calculated one from the Alexandria database"}, "values": {"plasma_frequency_eV": 4.89, "rms_fermi_velocity_1e5_m_per_s": 6.46, "resistivity_times_mean_free_path_1e-16_ohm_m2": 15.3, "lowest_plasma_frequency_eV": 4.09, "highest_plasma_frequency_eV": 5.24, "resistivity_times_mean_free_path_along_best_axis_1e-16_ohm_m2": 12.9, "resistivity_times_mean_free_path_along_worst_axis_1e-16_ohm_m2": 24.8, "spin_polarisation_of_current_percent": 80}, "ground_state": {"method": "r²SCAN", "program": "dft", "energy_above_hull_meV_per_atom": 126, "magnetic_order": "ferromagnetic"}, "notes_on_the_results": {"notes": ["The plasma frequency is 5.24 eV in the ab plane and 4.09 along c, with a root mean square of 4.89.", "The resistivity times λ is 12.9 × 10⁻¹⁶ Ω m² in the ab plane and 24.8 along c, with a harmonic mean of 15.3.", "The mean plasma frequency is 4.64 eV for the majority spin and 1.54 eV for the minority spin, which add in squares. In these sums the two spins have 0.18 and 0.16 states per eV and atom, with root-mean-square velocities of 8.45 and 2.95 × 10⁵ m/s. With one relaxation time, the current's spin polarisation is 80%, in favour of the majority spin."]}, "run_times": {"this_property": ["r²SCAN single point with band energies, 3 runs (6 atoms, 1,024 k-points, spin-polarised): from 13 s (bands at 90 k-points) to 20 s (bands at 320 k-points) on 16 vCPUs (AMD EPYC), summing to 50 s.", "BoltzTraP2, band interpolation and Boltzmann transport, 2 runs (6 atoms, 9 bands): 16 s (90 irreducible k-points) and 16 s (220 irreducible k-points) on 4 vCPUs (AMD EPYC).", "Together these used 15 vCPU-minutes."]}}